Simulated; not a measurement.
{"formula": "AgFe2GaTe4", "space_group": "I-42m", "property": "Bader charges", "method": {"name": "r²SCAN+rVV10, with Bader's analysis of the density", "program": "our DFT code", "known_error": "In our tests on over 100 crystals, our DFT code's and VASP's mean charges of an element differed by 0.01 e in the median, and by about 0.3 e at most, in perchlorates, where our DFT code's match a calculation with all the electrons."}, "notes": ["A Bader charge is not an oxidation state: in a salt it's usually smaller, and in an alloy it also counts how the atoms share the space.", "Our own script averages the atoms' charges, and gives any maximum of the density on a bond between two like atoms of a non-metal or metalloid to those atoms.", "The values leave out spin–orbit coupling.", "The remaining notes are on the crystal's structure and ground state.", "r²SCAN's large moments can open a gap in a chalcogenide or pnictide of Fe, Co or Ni that is really a metal, as FeSe is, though a real gap may also be over twice as wide.", "r²SCAN+rVV10 can choose the wrong magnetic order, or give one to a crystal that really has none."], "values": {"mean_charges_e": {"Ag": 0.12, "Fe": 0.73, "Ga": 0.67, "Te": -0.56}, "mean_basin_volumes_Å3": {"Ag": 24.5, "Fe": 16.5, "Ga": 18.1, "Te": 38.6}}, "structure": {"cell": {"a": 6.135, "c": 12.218}, "sites": [["Ag", "2a", 0, 0, 0], ["Fe", "4d", 0, 0.5, 0.25], ["Ga", "2b", 0, 0, 0.5], ["Te", "8i", 0.2411, 0.2411, 0.3698]], "relaxed_in": "r²SCAN+rVV10", "starting_structure": "a calculated one from the Materials Project"}, "ground_state": {"method": "r²SCAN+rVV10", "program": "our DFT code", "energy_above_hull_meV_per_atom": 83, "magnetic_order": "antiferromagnetic"}, "run_times": {"this_property": ["Our DFT code, r²SCAN+rVV10 single point with Bader charges (16 atoms, 90 k-points, spin-polarised): 83 s on 16 vCPUs (AMD EPYC)."]}}